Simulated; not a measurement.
{"formula": "Y3SbP", "space_group": "Pnma", "property": "electric field gradients and quadrupole couplings", "method": {"name": "r²SCAN+rVV10", "program": "dft", "known_error": "In our tests on 74 crystals, none a known magnet or with a U, 83 quadrupole couplings lay typically 10% from the measured ones, but small ones can be far off, and in four salts with nearly degenerate d orbitals Fe's Mössbauer splittings were mostly 1.6 to 3 times too large."}, "notes": ["The gradients are for atoms at rest. Vzz is the tensor's principal value of largest size. A coupling is the size of eQVzz/h, for the isotope's tabulated quadrupole moment Q (Stone, IAEA, INDC(NDS)-0833, 2021). A site's number counts its element's sites in the structure's order.", "Spin–orbit coupling is left out, which can move the gradients at and beside Sb. In our tests it moved some heavy elements' by next to nothing, and Bi's in Bi₂Se₃ by over half.", "The gradients are those of the magnetic state, whose order, uneven filling of the orbitals or slight distortion can give a site a gradient or an asymmetry that the structure's symmetry forbids. Where it makes a site's atoms differ, the largest is given. An NQR line leaves out the hyperfine field of that order, which would split it."], "caution": "Some of these results are doubtful; see the notes after them.", "values": {"sites": {"Y1": {"Vzz_1e21_V_per_m2": 2.01, "asymmetry": 0.66}, "Y2": {"Vzz_1e21_V_per_m2": 6.15, "asymmetry": 0.21}, "Y3": {"Vzz_1e21_V_per_m2": -6.13, "asymmetry": 0.1}, "Sb": {"Vzz_1e21_V_per_m2": -9.25, "asymmetry": 0.5, "Vzz_axis": "along b", "isotope": "121Sb", "quadrupole_coupling_size_MHz": 121, "highest_NQR_line_MHz": 34.9}, "P": {"Vzz_1e21_V_per_m2": 2.44, "asymmetry": 0.52}}}, "structure": {"cell": {"a": 8.386, "b": 4.186, "c": 14.715}, "sites": [["Y", "4c", 0.0225, 0.25, 0.11], ["Y", "4c", 0.1611, 0.25, 0.5196], ["Y", "4c", 0.3093, 0.25, 0.7839], ["Sb", "4c", 0.4102, 0.25, 0.1785], ["P", "4c", 0.1733, 0.25, 0.9454]], "relaxed_in": "r²SCAN+rVV10", "starting_structure": "a calculated one from the Alexandria database"}, "ground_state": {"method": "r²SCAN+rVV10", "program": "dft", "energy_above_hull_meV_per_atom": 42, "magnetic_order": "ferromagnetic", "kind_of_order_is_decided_in_this_method": false}, "notes_on_the_results": {"notes": ["By Löwdin's projections, Sb's p orbital along the axis of Vzz holds 1.34 electrons, and the two across it 1.30 each on average. These counts move charge from anions to cations, so they compare only between sites with like neighbours, and to about 0.03 electron. In our tests an imbalance of under 0.2 electron followed the gradient poorly.", "At Y1, Y2, Y3 and P, a coarser mesh of k-points may change the gradient by up to a quarter, or by 0.04 × 10²¹ V/m² where it is small.", "The remaining notes are on the crystal's structure and ground state.", "The magnetic order is undecided, since a rougher run with opposed spins, which are slight within the atomic spheres, ended near or below parallel spins and wasn't followed up. DFT often gives a metal weak moments that the real one lacks, so this one's may not be real."]}, "run_times": {"this_property": ["r²SCAN+rVV10 single point with electric field gradients, 2 runs (20 atoms, spin-polarised): 1.7 min (180 k-points) and 2.1 min (396 k-points) on 16 vCPUs.", "r²SCAN+rVV10 single point (20 atoms, 180 k-points, spin-polarised): 94 s on 16 vCPUs (AMD EPYC).", "Together these used 86 vCPU-minutes."]}}